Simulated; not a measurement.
{"formula": "C8H12N6O3", "space_group": "P-1", "property": "electric field gradients and quadrupole couplings", "method": {"name": "r²SCAN+rVV10", "program": "dft", "known_error": "In our tests on 74 crystals, 83 quadrupole couplings of various elements lay typically 10% from the measured ones, and within 25% four times in five, though small ones can be far off."}, "notes": ["The gradients are for atoms at rest. Vzz is the tensor's principal value of largest size. A coupling is the size of eQVzz/h, for the isotope's tabulated quadrupole moment Q (Stone, IAEA, INDC(NDS)-0833, 2021). A site's number counts its element's sites in the structure's order.", "Our tests had no ²H, and no ¹⁴N in a molecule. Where water or a CH₃, NH₃ or NH₄ group turns, a measured coupling is an average, and can be far smaller.", "The remaining notes are on the crystal's structure and ground state.", "In a crystal of molecules, the gap in r²SCAN+rVV10 was typically 35 to 45% narrower than by G₀W₀ in our tests."], "caution": "Some of these results are doubtful; see the notes after them.", "structure": {"cell": {"a": 4.592, "b": 9.865, "c": 12.026, "alpha": 71.04, "beta": 82.65, "gamma": 77.85}, "sites": [["C", "2i", 0.0228, 0.2996, 0.4028], ["C", "2i", 0.0942, 0.721, 0.9305], ["C", "2i", 0.1557, 0.8746, 0.8555], ["C", "2i", 0.2399, 0.2076, 0.349], ["C", "2i", 0.2339, 0.5964, 0.8823], ["C", "2i", 0.3174, 0.8216, 0.0327], ["C", "2i", 0.4457, 0.2547, 0.2557], ["C", "2i", 0.4647, 0.9845, 0.6708], ["H", "2i", 0.0487, 0.0516, 0.1787], ["H", "2i", 0.1455, 0.2766, 0.0521], ["H", "2i", 0.0852, 0.5878, 0.8218], ["H", "2i", 0.1494, 0.8729, 0.4805], ["H", "2i", 0.2603, 0.4954, 0.9555], ["H", "2i", 0.2872, 0.7007, 0.4603], ["H", "2i", 0.3052, 0.5318, 0.3647], ["H", "2i", 0.3514, 0.4729, 0.1976], ["H", "2i", 0.3508, 0.0952, 0.6602], ["H", "2i", 0.3515, 0.465, 0.6368], ["H", "2i", 0.4444, 0.7363, 0.2023], ["H", "2i", 0.4563, 0.0912, 0.8843], ["O", "2i", 0.007, 0.4367, 0.3641], ["O", "2i", 0.2174, 0.6981, 0.0416], ["O", "2i", 0.4492, 0.5969, 0.3503], ["N", "2i", 0.1552, 0.763, 0.5072], ["N", "2i", 0.2883, 0.9253, 0.9332], ["N", "2i", 0.3007, 0.0567, 0.3916], ["N", "2i", 0.3644, 0.8678, 0.7538], ["N", "2i", 0.4389, 0.8222, 0.1265], ["N", "2i", 0.4713, 0.386, 0.1754]], "relaxed_in": "r²SCAN+rVV10", "starting_structure": "a measured one from the Crystallography Open Database"}, "values": {"sites": {"C1": {"Vzz_1e21_V_per_m2": 3.42, "asymmetry": 0.44}, "C2": {"Vzz_1e21_V_per_m2": 4.33, "asymmetry": 0.27}, "C3": {"Vzz_1e21_V_per_m2": -2.77, "asymmetry": 0.86}, "C4": {"Vzz_1e21_V_per_m2": 1.49, "asymmetry": 0.57}, "C5": {"Vzz_1e21_V_per_m2": 2.86, "asymmetry": 0.48}, "C6": {"Vzz_1e21_V_per_m2": -3.05, "asymmetry": 0.17}, "C7": {"Vzz_1e21_V_per_m2": -1.98, "asymmetry": 0.44}, "C8": {"Vzz_1e21_V_per_m2": -2.0, "asymmetry": 0.65}, "H1": {"Vzz_1e21_V_per_m2": 2.6, "asymmetry": 0.03, "isotope": "2H", "quadrupole_coupling_size_MHz": 0.179, "highest_NQR_line_MHz": 0.136}, "H2": {"Vzz_1e21_V_per_m2": 2.68, "asymmetry": 0.05, "isotope": "2H", "quadrupole_coupling_size_MHz": 0.186, "highest_NQR_line_MHz": 0.141}, "H3": {"Vzz_1e21_V_per_m2": 2.66, "asymmetry": 0.05, "isotope": "2H", "quadrupole_coupling_size_MHz": 0.183, "highest_NQR_line_MHz": 0.14}, "H4": {"Vzz_1e21_V_per_m2": 3.05, "asymmetry": 0.18, "isotope": "2H", "quadrupole_coupling_size_MHz": 0.211, "highest_NQR_line_MHz": 0.168}, "H5": {"Vzz_1e21_V_per_m2": 2.71, "asymmetry": 0.06, "isotope": "2H", "quadrupole_coupling_size_MHz": 0.187, "highest_NQR_line_MHz": 0.143}, "H6": {"Vzz_1e21_V_per_m2": 3.07, "asymmetry": 0.18, "isotope": "2H", "quadrupole_coupling_size_MHz": 0.212, "highest_NQR_line_MHz": 0.168}, "H7": {"Vzz_1e21_V_per_m2": 3.54, "asymmetry": 0.11, "isotope": "2H", "quadrupole_coupling_size_MHz": 0.245, "highest_NQR_line_MHz": 0.19}, "H8": {"Vzz_1e21_V_per_m2": 3.55, "asymmetry": 0.16, "isotope": "2H", "quadrupole_coupling_size_MHz": 0.245, "highest_NQR_line_MHz": 0.194}, "H9": {"Vzz_1e21_V_per_m2": 2.9, "asymmetry": 0.12, "isotope": "2H", "quadrupole_coupling_size_MHz": 0.2, "highest_NQR_line_MHz": 0.156}, "H10": {"Vzz_1e21_V_per_m2": 3.18, "asymmetry": 0.14, "isotope": "2H", "quadrupole_coupling_size_MHz": 0.22, "highest_NQR_line_MHz": 0.172}, "H11": {"Vzz_1e21_V_per_m2": 3.01, "asymmetry": 0.2, "isotope": "2H", "quadrupole_coupling_size_MHz": 0.208, "highest_NQR_line_MHz": 0.167}, "H12": {"Vzz_1e21_V_per_m2": 2.68, "asymmetry": 0.22, "isotope": "2H", "quadrupole_coupling_size_MHz": 0.185, "highest_NQR_line_MHz": 0.149}, "O1": {"Vzz_1e21_V_per_m2": -12.7, "asymmetry": 0.83, "isotope": "17O", "quadrupole_coupling_size_MHz": 7.89, "highest_NQR_line_MHz": 2.14}, "O2": {"Vzz_1e21_V_per_m2": 16.1, "asymmetry": 0.85, "isotope": "17O", "quadrupole_coupling_size_MHz": 9.98, "highest_NQR_line_MHz": 2.71}, "O3": {"Vzz_1e21_V_per_m2": -12.5, "asymmetry": 0.89, "isotope": "17O", "quadrupole_coupling_size_MHz": 7.73, "highest_NQR_line_MHz": 2.08}, "N1": {"Vzz_1e21_V_per_m2": -6.01, "asymmetry": 0.36, "Vzz_axis": "at 88° to the line to its nearest atom, an H", "isotope": "14N", "quadrupole_coupling_size_MHz": 2.97, "highest_NQR_line_MHz": 2.5}, "N2": {"Vzz_1e21_V_per_m2": 6.84, "asymmetry": 0.11, "Vzz_axis": "at 43° to its shortest bond (to C)", "isotope": "14N", "quadrupole_coupling_size_MHz": 3.38, "highest_NQR_line_MHz": 2.63}, "N3": {"Vzz_1e21_V_per_m2": -7.63, "asymmetry": 0.08, "Vzz_axis": "at 49° to its shortest bond (to C)", "isotope": "14N", "quadrupole_coupling_size_MHz": 3.77, "highest_NQR_line_MHz": 2.9}, "N4": {"Vzz_1e21_V_per_m2": -6.34, "asymmetry": 0.06, "Vzz_axis": "at 84° to its shortest bond (to C)", "isotope": "14N", "quadrupole_coupling_size_MHz": 3.13, "highest_NQR_line_MHz": 2.4}, "N5": {"Vzz_1e21_V_per_m2": -7.06, "asymmetry": 0.52, "Vzz_axis": "at 88° to the line to its nearest atom, an H", "isotope": "14N", "quadrupole_coupling_size_MHz": 3.49, "highest_NQR_line_MHz": 3.07}, "N6": {"Vzz_1e21_V_per_m2": -9.64, "asymmetry": 0.26, "Vzz_axis": "at 75° to the line to its nearest atom, an H", "isotope": "14N", "quadrupole_coupling_size_MHz": 4.76, "highest_NQR_line_MHz": 3.88}}}, "ground_state": {"method": "r²SCAN+rVV10", "program": "dft", "energy_above_hull_meV_per_atom": 154, "magnetic_order": "none"}, "notes_on_the_results": {"notes": ["By Löwdin's projections, N3's p orbital along the axis of Vzz holds 1.56 electrons, and the two across it 1.18 each on average; N5's p orbital along the axis of Vzz holds 1.67 electrons, and the two across it 1.30 each on average; N6's p orbital along the axis of Vzz holds 1.68 electrons, and the two across it 1.21 each on average. These counts move charge from anions to cations, so they compare only between sites with like neighbours, and to about 0.03 electron. In our tests such counts followed large changes of a gradient, but not always those of about 10%.", "Where the asymmetry is near 1, Vzz's sign and axis say little."]}, "run_times": {"this_property": ["r²SCAN+rVV10 single point with electric field gradients (58 atoms, 96 k-points): 37 s on 16 vCPUs (Intel Xeon).", "r²SCAN+rVV10 single point (58 atoms, 96 k-points): 38 s on 16 vCPUs (AMD EPYC).", "Together these used 20 vCPU-minutes."]}}